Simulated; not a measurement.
{"formula": "Ba3MgPt2O9", "space_group": "P-3m1", "property": "magnetic moments under pressure", "method": {"name": "r²SCAN, from cells of slightly less and more volume with the shape and atoms relaxed, at 0 K", "program": "dft", "known_error": "In our tests of r²SCAN on three strongly magnetic metals, the net moment's fall with pressure was within 12% of the measured one in two of them, but three times too small in YFe₂, and in 29 crystals whose d ln m/d ln V was 1 or more, another meta-GGA found no magnetic order in half, and typically differed by a factor of two in the rest."}, "notes": ["The values leave out spin–orbit coupling.", "The remaining notes are on the crystal's structure and ground state.", "Without a U, r²SCAN can turn an insulating oxide or halide with moments into a metal.", "r²SCAN can give a metal moments that are too large, or that the real one lacks, and can choose the wrong order."], "caution": "The crystal's structure or ground state is in some doubt; see the notes after the results.", "values": {"log_moment_slope_with_log_volume": 0.06, "hydrostatic_bulk_modulus_GPa": 142}, "structure": {"cell": {"a": 5.725, "c": 7.015}, "sites": [["Ba", "1a", 0, 0, 0], ["Ba", "2d", "1/3", "2/3", 0.334], ["Mg", "1b", 0, 0, 0.5], ["Pt", "2d", "1/3", "2/3", 0.83], ["O", "3e", 0.5, 0, 0], ["O", "6i", 0.1719, 0.8281, 0.6722]], "relaxed_in": "r²SCAN", "starting_structure": "a calculated one from the Alexandria database"}, "ground_state": {"method": "r²SCAN", "program": "dft", "energy_above_hull_meV_per_atom": 51, "magnetic_order": "ferromagnetic"}, "notes_on_the_results": {"notes": ["With 2% less and more volume (steps of 0.02 in ln V), and the shape and atoms relaxed, in the same magnetic order, the pressure changes by +2.98 and −2.71 GPa, which is a bulk modulus of 142 GPa. Each 1% of volume changes a by 0.33% and c by 0.33%.", "The integral of the spin density's size, which is 0.14 μB per atom, changes by −0.12% when squeezed and by +0.12% when stretched, so d ln m/d ln V is 0.06. The net moment doesn't change.", "The remaining notes are on the crystal's structure and ground state.", "The crystal lies 51 meV per atom above another structure of this formula, one built by analogy with a form of Ba₃MgIr₂O₉, in space group P6_3/mmc.", "The Pt ions lie on a symmetry axis and, by a rough count from the net moment, may have their d level partly filled. Uniform strains that split it led to no clearly lower state, but no run started from a Jahn–Teller distortion that alternates from ion to ion. So r²SCAN could have missed a gap that needs such a distortion, or an order of the orbitals or charges.", "The ground state's Fermi level lies about 0.3 eV below a gap of about 0.5 eV, with 2 holes between them for every 15 atoms.", "The moments vanish in a run with spin–orbit coupling, so the magnetic order that is given may exist only without it."]}, "run_times": {"this_property": ["r²SCAN relaxation in a fixed cell, 5 runs (15 atoms, 525 k-points, spin-polarised): from 10 s (2 steps) to 57 s (5 steps) on 16 vCPUs, summing to 2.2 min."]}}